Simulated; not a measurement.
{"formula": "WFe3Pd12", "space_group": "P4/mmm", "property": "Bader charges", "method": {"name": "r²SCAN, with Bader's analysis of the density", "program": "our DFT code", "known_error": "In our tests on over 100 crystals, our DFT code's and VASP's mean charges of an element differed by 0.01 e in the median, and by about 0.3 e at most, in perchlorates, where our DFT code's match a calculation with all the electrons."}, "notes": ["A Bader charge is not an oxidation state: in a salt it's usually smaller, and in an alloy it also counts how the atoms share the space.", "Our own script averages the atoms' charges, and gives any maximum of the density on a bond between two like atoms of a non-metal or metalloid to those atoms.", "Electrons between the atoms, as in an electride, count as an atom's unless the density has a maximum there.", "The values leave out spin–orbit coupling.", "The remaining notes are on the crystal's structure and ground state.", "r²SCAN puts the magnetic metals Cr, Fe and Co too low in energy beside many of their compounds, so one that has been made can seem unstable, most of all where that element is among its competing phases.", "r²SCAN can give a metal moments that are too large, or that the real one lacks, and can choose the wrong order."], "caution": "The crystal's structure or ground state is in some doubt; see the notes after the results.", "values": {"mean_charges_e": {"W": 1.17, "Fe": 0.84, "Pd": -0.31}, "mean_basin_volumes_Å3": {"W": 13.6, "Fe": 11.0, "Pd": 15.5}}, "structure": {"cell": {"a": 3.865, "c": 15.591}, "sites": [["W", "1a", 0, 0, 0], ["Fe", "1b", 0, 0, 0.5], ["Fe", "2g", 0, 0, 0.2581], ["Pd", "1c", 0.5, 0.5, 0], ["Pd", "1d", 0.5, 0.5, 0.5], ["Pd", "2h", 0.5, 0.5, 0.2486], ["Pd", "4i", 0, 0.5, 0.1224], ["Pd", "4i", 0, 0.5, 0.3747]], "relaxed_in": "r²SCAN", "starting_structure": "a calculated one from the Alexandria database"}, "ground_state": {"method": "r²SCAN", "program": "our DFT code", "energy_above_hull_meV_per_atom": 31, "magnetic_order": "antiferromagnetic"}, "notes_on_the_results": {"notes": ["The remaining notes are on the crystal's structure and ground state.", "In its magnetic order, a distortion strains the crystal by up to 0.4%, which is averaged out in the structure that is given."]}, "run_times": {"this_property": ["Our DFT code, r²SCAN single point with Bader charges (32 atoms, 432 k-points, spin-polarised): 7.9 min on 16 vCPUs (Intel Xeon)."]}}